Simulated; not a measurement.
{"formula": "LaPdAuAl2", "space_group": "P4/nmm", "property": "Bader charges", "method": {"name": "r²SCAN, with Bader's analysis of the density", "program": "our DFT code", "known_error": "In our tests on over 100 crystals, our DFT code's and VASP's mean charges of an element differed by 0.01 e in the median, and by about 0.3 e at most, in perchlorates, where our DFT code's match a calculation with all the electrons."}, "notes": ["Sites are numbered by element in the order of the structure's list, and are given only where an element's atoms differ by 0.05 e or more.", "A Bader charge is not an oxidation state: in a salt it's usually smaller, and in an alloy it also counts how the atoms share the space.", "Our own script averages the atoms' charges, and gives any maximum of the density on a bond between two like atoms of a non-metal or metalloid to those atoms.", "Electrons between the atoms, as in an electride, count as an atom's unless the density has a maximum there.", "The values leave out spin–orbit coupling."], "structure": {"origin_choice": 2, "cell": {"a": 4.441, "c": 10.317}, "sites": [["La", "2c", 0.25, 0.25, 0.2507], ["Pd", "2c", 0.25, 0.25, 0.623], ["Au", "2a", 0.75, 0.25, 0], ["Al", "2b", 0.75, 0.25, 0.5], ["Al", "2c", 0.25, 0.25, 0.865]], "relaxed_in": "r²SCAN", "starting_structure": "a calculated one from the Open Quantum Materials Database"}, "values": {"mean_charges_e": {"La": 1.57, "Pd": -2.63, "Au": -1.74, "Al": 1.4}, "charges_of_unlike_sites_e": {"Al1": 1.33, "Al2": 1.47}, "mean_basin_volumes_Å3": {"La": 22.2, "Pd": 31.3, "Au": 27.8, "Al": 10.2}}, "ground_state": {"method": "r²SCAN", "program": "our DFT code", "energy_above_hull_meV_per_atom": 42, "magnetic_order": "none"}, "notes_on_the_results": {"notes": ["The remaining notes are on the crystal's structure and ground state.", "The crystal lies 42 meV per atom above another structure of this formula, one from OQMD in space group P4/nmm too but with its atoms arranged differently."]}, "run_times": {"this_property": ["Our DFT code, r²SCAN single point with Bader charges (10 atoms, 432 k-points): 21 s on 4 vCPUs (AMD EPYC)."]}}